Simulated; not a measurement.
{"formula": "SrAgScSe2S", "space_group": "Cmcm", "property": "lattice thermal conductivity", "of": {"temperature_K": 600}, "method": {"name": "the phonons' Boltzmann equation with three-phonon, four-phonon and isotope scattering, and wave-like tunnelling between branches, on forces from r²SCAN", "program": "The DFT code, phono3py 4.13 and FourPhonon 1.3, with our own scripts for the force constants", "known_error": "In our tests near 300 K, some in PBEsol, crystals that were too anharmonic for this method or had imaginary modes came out at 0.3 to 4 times the measured value."}, "notes": ["The crystal is taken as perfectly ordered, and any mixing of its elements on one kind of site, as in a solid solution, would usually lower the conductivity, and greatly if their masses differ widely.", "Wavevectors q are in the reciprocal axes of the conventional cell.", "The remaining notes are on the crystal's structure and ground state.", "r²SCAN puts Cu's and Ag's filled d levels too high, so such a compound's gap is typically 0.6 to 1.1 eV too narrow, and can close."], "caution": "Some of these results are doubtful; see the notes after them.", "values": {"conductivity_W_per_m_K": null}, "structure": {"cell": {"a": 4.052, "b": 13.466, "c": 10.151}, "sites": [["Ag", "4c", 0, 0.4721, 0.25], ["Sr", "4c", 0, 0.744, 0.25], ["Sc", "4a", 0, 0, 0], ["Se", "8f", 0, 0.3619, 0.0443], ["S", "4c", 0, 0.0802, 0.25]], "relaxed_in": "r²SCAN", "starting_structure": "a calculated one from the Open Quantum Materials Database"}, "ground_state": {"method": "r²SCAN", "program": "dft", "energy_above_hull_meV_per_atom": 68, "magnetic_order": "none"}, "notes_on_the_results": {"notes": ["The conductivity isn't settled, since at 600 K the calculated widths of its phonons are on average 26.3% of their frequencies, counting none as over 100%, and we trust this perturbation theory only up to 8%. Without four-phonon scattering, whose calculated rates are unsure once they are so high, the mean width would be 15.8%. The fitted force constants give no imaginary phonon.", "The solution itself came to 0.50 W/(m K), as a mean over directions. That and the figures below may be far off, and count as no values. In our tests, crystals that were too anharmonic mostly came out at 0.4 to 0.9 times their measured conductivities, but CuI at 4 times. The force constants were fitted to the forces in 118 randomly displaced supercells, with Born charges found by perturbation theory with r²SCAN.", "By direction, the solution came to 0.64 W/(m K) along a, 0.36 along b and 0.49 along c.", "The heat capacity is 1.77 MJ/(m³ K). In displacements as large as classical thermal motion's, the cubic forces are 30% of the harmonic ones. The strongest bonds set that figure, which says little of a loosely held atom. Over all the modes, most of which carry little heat, the phonons' widths are on average 26.3% of their frequencies, and would be 15.8% without four-phonon scattering. Four-phonon collisions make 29% of the scattering of those that carry the heat.", "Half of the heat is carried by phonons below 45 cm⁻¹, and nine tenths below 171, in a spectrum that reaches 318. Half is carried by free paths of over 1.9 nm, in modes that hold 1.5% of the heat capacity. Half is carried by phonons that are faster than 2.0 km/s, and half by those that live longer than 1.0 ps. These medians follow whichever modes still carry the heat, so more scattering can raise them.", "By frequency, in steps of 25 cm⁻¹ from zero, the shares of the heat are 27, 27, 13, 11, 7, 3, 3, 4 and 2%, with 4% above 225. By branch, counted from the lowest at each wavevector, the first 6 carry 18, 31, 5, 5, 2 and 1%, and the other 30 together 38%.", "These are the 8 modes with the largest shares of the heat on this mesh of 750 wavevectors, each with its number of equivalent wavevectors, its frequency, speed and lifetime, and their joint share: branch 2 at q = (1/15, 1/5, 0), ×4, 18 cm⁻¹, 2.4 km/s, 26 ps, 7.5%; branch 1 at q = (1/15, 1/5, 1/5), ×8, 23 cm⁻¹, 2.2 km/s, 5.7 ps, 2.6%; branch 2 at q = (0, 0, 1/5), ×2, 15 cm⁻¹, 2.2 km/s, 13 ps, 2.5%; branch 2 at q = (0, 1/5, 1/5), ×4, 20 cm⁻¹, 2.3 km/s, 6.8 ps, 2.0%; branch 2 at q = (0, 1/5, 0), ×2, 13 cm⁻¹, 2.5 km/s, 11 ps, 1.8%; branch 2 at q = (1/15, 0, 0), ×2, 14 cm⁻¹, 2.5 km/s, 8.1 ps, 1.6%; branch 2 at q = (1/15, 2/5, 0), ×4, 28 cm⁻¹, 2.2 km/s, 6.7 ps, 1.4%; branch 1 at q = (1/15, 0, 0), ×2, 13 cm⁻¹, 2.3 km/s, 7.8 ps, 1.2%. The modes nearest Γ also stand for the longer waves that the mesh misses, so their shares, and those of the lowest frequencies, depend on the mesh. The four-phonon rates are sampled at random, so the lifetime and share of a mode that is scattered mostly that way can be far off.", "It would be 44% higher without four-phonon scattering, the same with one isotope of each element, and 1% lower by relaxation times, which treat every collision as resisting the flow. Tunnelling between modes gives 52% of it, or 0.26 W/(m K), which is left out of the shares of the heat above. Our own correction for the longest sound waves, which phono3py's mesh samples poorly, gives 5% of the conductivity. In grains of 100 nm, whose walls scatter every phonon, it is 0.48 W/(m K), or 96% as much. That includes 0.26 W/(m K) of tunnelling, which was calculated again with the walls' scattering added to the modes' widths. Of the heat in those grains, tunnelling aside, half is carried below 50 cm⁻¹ and nine tenths below 178, and the lowest three branches carry 50%. With tunnelling, the conductivity within such a grain is 0.62 W/(m K) along a, 0.34 along b and 0.48 along c. Tunnelling isn't calculated again for the mean values without four-phonon scattering and with one isotope of each element, but is held at 0.26 W/(m K).", "By the fitted force constants, the lowest optical mode at Γ is 20 cm⁻¹, with 40% of its kinetic energy on Se, 36% on Sc and 11% on Ag; and the lowest mode of the waves that double the cell, at q = (0, 0, 1/2), is 33 cm⁻¹, moving the atoms mostly along b, with 36% of its kinetic energy on Se, 29% on Ag and 21% on Sr. Under 40 cm⁻¹ the fit can be off by tens of cm⁻¹, and can hide a weak instability. A mode can be low because its atoms are heavy, so these shares needn't show which atom is held most loosely.", "At 600 K its phonons are strongly damped. Heat then also shifts their frequencies, which is left out, and can change the value by a third or more.", "A separate calculation of its harmonic spectrum, by frozen waves, found no imaginary mode at its own wavevectors."]}, "run_times": {"this_property": ["Drawing of randomly displaced supercells: 2 s on 4 vCPUs (AMD EPYC).", "r²SCAN single point, 98 runs: from 7 s (36 atoms, 12 k-points) to 83 s (36 atoms, 3×3×3 k-mesh) on 16 vCPUs, summing to 32 min.", "r²SCAN single point, 24 runs: from 34 s to 47 s (both of those: 36 atoms, 2×2×2 k-mesh) on 4 vCPUs (Intel Xeon), summing to 16 min.", "r²SCAN DFPT permittivity and Born charges with their ground state (12 atoms, 81 k-points, further k-points of its own for the field's response): 58 s on 16 vCPUs (Intel Xeon).", "phono3py and FourPhonon, phonon Boltzmann transport with three-phonon scattering and randomly sampled four-phonon processes, after a fit of force constants to given forces (12 atoms, 750 three-phonon q-points): 3.6 min on 16 vCPUs (Intel Xeon).", "Together these used 11 vCPU-hours."]}}